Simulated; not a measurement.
{"formula": "CaZnGe2O6", "space_group": "C2/c", "property": "point defect", "of": {"defect": "Zn on Ca's site"}, "method": {"name": "r²SCAN supercell at one k-point, searched from several starting structures in PBEsol, corrected for its size, and set against HSE06's band edges", "program": "VASP 6.6.1, with our DFT code for the band edges and the permittivity, and pydefect 0.10.1 for the correction"}, "notes": ["Charges from +2 to −2 were calculated, in a supercell of 80 atoms whose images lie 10.2 Å apart. There, at one mean-value k-point, away from Γ, VASP relaxed 15 defect structures with PBEsol, and then, with r²SCAN, the best at each charge that the defect held. A relaxation stops, often at its first step in the second functional, once it is predicted to gain under 4 meV more in the first or 8 meV in the second, and that gain is counted. One that runs out of steps may have up to 50 meV left. The size correction (after Kumagai and Oba) uses a static permittivity of 9.9 to 10.4 by axis.", "O₂ is taken as no richer than at 1000 K and 1 bar, and all else is at 0 K.", "An electron that might trap itself beside it wasn't sought. Only the nearest neighbours are listed, so longer bonds may be left out. HSE06 often makes so wide a gap too narrow, by a few tenths of an eV or, in the widest, by over 2 eV, so levels may lie further from one edge or both than is given, and one just inside the true gap may be missed. The edges' error also passes into the formation energies of charged states, and of those with a shallow or localised carrier.", "The remaining notes are on the crystal's structure and ground state.", "The gap in r²SCAN is typically 20 to 30% too narrow, by our tests."], "caution": "Some of these results are doubtful; see the notes after them.", "structure": {"cell": {"a": 10.173, "b": 8.958, "c": 5.434, "beta": 105.26}, "sites": [["Ca", "4e", 0, 0.1956, 0.25], ["Zn", "4e", 0, 0.5916, 0.25], ["Ge", "8f", 0.2157, 0.0986, 0.7732], ["O", "8f", 0.1085, 0.4076, 0.1343], ["O", "8f", 0.1372, 0.2631, 0.6564], ["O", "8f", 0.1413, 0.0294, 0.0153]], "relaxed_in": "r²SCAN", "starting_structure": "a measured one from the Crystallography Open Database"}, "values": {"host_band_gap_eV": 4.5, "stable_charges": [0], "transition_levels": [], "formation_energy_with_fermi_level_at_valence_band_top_eV": {"0": 0.66}, "formation_energy_with_fermi_level_in_mid_gap_eV": 0.66, "growth_for_these_energies": {"favours_the_defect": "most", "chemical_potentials_from_elements_at_0_K_eV": {"Zn": -0.54, "Ca": -4.28}, "in_equilibrium_with": ["the phases into which the crystal would decompose, in its place", "solid CaGe₂O₅ from the Materials Project", "solid CaGeO₃ from the Materials Project", "solid Zn₂GeO₄ from Alexandria"]}}, "ground_state": {"method": "r²SCAN", "program": "our DFT code", "energy_above_hull_meV_per_atom": 10, "magnetic_order": "none"}, "notes_on_the_results": {"notes": ["Aligned by the mean electrostatic potential, HSE06's valence-band top lies 0.88 eV below r²SCAN's, and its conduction-band bottom 0.34 eV above r²SCAN's, whose gap is 3.28 eV with the supercell's settings. Unless it is said below, a deep level stays put while those edges move, so its depth changes by that edge's shift.", "At a charge of 0, it has 4 O at 1.98 to 2.04 Å, where Ca had 8 O at 2.36 to 2.67 Å (of which 4 O are now 2.96 to 3.28 Å away), and lies 0.5 Å off the site. At a charge of +1 the defect has the localised hole. 73% of its orbital is on one O. The O's bond to Ge, of 1.73 Å, lengthens by 0.08 Å, its bond to Zn, of 2.06 Å, lengthens by 0.16 Å, and its bond to Ca, of 2.33 Å, lengthens by 0.18 Å.", "These energies put the crystal 10 meV per atom above its competing phases of other formulas, which is within the functional's error, so it is taken as level with them, which narrows the chemical potentials' range or fixes them.", "The following capture's numbers are only for information, and aren't settled, since the energy of one of its two charges isn't. At a charge of +1 the defect can capture an electron from the conduction-band bottom, which frees 4.00 eV. The atoms then move, by 2.6 amu^½ Å in mass-weighted distance, and give 1.06 eV to phonons, so the emission peaks at 2.94 eV. Of that relaxation, 0.33 eV is the correction for the cell's size, mostly for the ions' polarisation beyond it. The motion and its forces are only those within the cell. By the forces that set off that motion, the phonons' mean energy is 57 meV, and so the Huang–Rhys factor is 19. That makes the band 0.58 eV wide at half its height in the cold, and 0.64 eV at 300 K. The two states' parabolas cross 2.0 eV up, which is the classical barrier to capture without light. Any error in HSE06's gap passes into these energies.", "A hole traps itself beside it by 0.51 eV, and in the perfect crystal by 0.47 eV, so the defect hardly binds it, and the energy and levels at a charge of +1 aren't counted.", "These numbers aren't settled, and are only for information. With the Fermi level at the valence-band top, the formation energy came out at 0.15 eV at a charge of +1. A localised carrier's energy is from an orbital of the distorted cell without it, and moves with its band edge from r²SCAN to HSE06. Counted from the valence-band top, the runs put the level (+1/0) at 0.51 eV."], "on_the_method": {"known_error": "This sort of defect wasn't checked systematically, but donors' levels deeper than 0.1 eV were 0.4 eV from measured ones on average, and anion vacancies' 0.6 eV; formation energies were 0.5 eV off for Schottky and Frenkel pairs, nearly all in halides, and a like calculation of neutral oxygen vacancies was 0.8 eV off."}}, "run_times": {"this_property": ["Our DFT code, r²SCAN single point (20 atoms, 45 k-points): 20 s on 4 vCPUs (Intel Xeon Platinum 8488C).", "Our DFT code, HSE06 single point with band energies (20 atoms, 30 k-points, bands at 1 k-point): 74 s on 16 vCPUs (Intel Xeon).", "Our DFT code, r²SCAN single point with band energies (20 atoms, 90 k-points, bands at 4 k-points): 11 s on 4 vCPUs (AMD EPYC).", "Our DFT code, r²SCAN DFPT Γ-point phonons, permittivity and Born charges with their ground state (20 atoms, 45 k-points, further k-points of its own for the field's response): 44 s on 16 vCPUs (AMD EPYC).", "pydefect, finite-size charge corrections, 20 runs: 2 to 6 s each on 4 vCPUs (AMD EPYC), summing to 60 s.", "Its runs, timed or not, include those on the perfect crystal, and any on an element, but not those behind its hull of competing phases."]}}